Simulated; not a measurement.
{"formula": "CoTiO3", "space_group": "R-3", "property": "electronic permittivity and Born charges", "method": {"name": "HSE06 perturbation theory, with the ions held, on the structure from r²SCAN+U (U = 2.3 eV on Co and 1.4 eV on Ti), in its magnetic order", "program": "dft", "known_error": "In our tests of HSE06 on 15 magnetic insulators, beside four in which it gave no value or didn't finish, the electronic permittivity was typically 6% from the measured one, and no crystal's mean error was much over 10%, except in two compounds of Eu, whose values were 20 and 51% too high."}, "notes": ["The indices and the reflectance, at normal incidence, hold well below the gap and above the vibrations, and the polarisability is by Clausius and Mossotti's relation. A single permittivity is a mean over directions, and the single index and the reflectance follow from the mean electronic permittivity. The principal indices are listed lowest first, and the birefringence is their spread.", "Tensors have x along a and y in the plane of a and b, and a Born tensor is that of the atom at its site's listed position, with a row for each direction of the field.", "The structure's stability wasn't tested in HSE06.", "The remaining notes are on the crystal's structure and ground state.", "In our tests on oxides, the gap in r²SCAN with a U missed measured ones by 0.5 eV on average, and was about as often too wide as too narrow.", "r²SCAN+U can choose the wrong magnetic order, or give one to a crystal that really has none."], "structure": {"cell": {"a": 5.08, "c": 13.897}, "sites": [["Co", "6c", 0, 0, 0.1432], ["Ti", "6c", 0, 0, 0.3546], ["O", "18f", 0.0183, 0.3719, 0.9208]], "relaxed_in": "r²SCAN+U (U = 2.3 eV on Co and 1.4 eV on Ti)", "starting_structure": "a measured one from the Crystallography Open Database"}, "values": {"electronic_permittivity": 5.16, "refractive_index": 2.27, "principal_refractive_indices": [2.154, 2.327, 2.327], "birefringence": 0.173, "reflectance_below_the_gap": 0.151, "electronic_polarisability_Å3_per_formula_unit": 7.18, "electronic_permittivity_tensor": [[5.42, 0, 0], [0, 5.42, 0], [0, 0, 4.64]], "born_charges_e": [{"site": "Co", "mean": 2.45, "tensor": [[2.31, 0.02, 0], [-0.02, 2.31, 0], [0, 0, 2.74]]}, {"site": "Ti", "mean": 5.11, "tensor": [[5.81, 0.04, 0], [-0.04, 5.81, 0], [0, 0, 3.71]]}, {"site": "O", "mean": -2.52, "tensor": [[-3.35, -0.52, 0.65], [-0.48, -2.07, -0.39], [0.6, -0.36, -2.15]]}]}, "measured": ["The measured electronic permittivity is 4.08, along c, at room temperature, by far-infrared reflectivity, on a single crystal (Dubrovin et al., arXiv:2008.05237, 2020).", "The measured electronic permittivity is 5.18, in the basal plane, at room temperature, by far-infrared reflectivity, on a single crystal (Dubrovin et al., arXiv:2008.05237, 2020).", "Measured: electronic permittivity 4.08 (ilmenite, single crystal, along c, 300 K, far-infrared reflectivity fit).", "Measured: electronic permittivity 5.18 (ilmenite, single crystal, in the basal plane, 300 K, far-infrared reflectivity fit)."], "ground_state": {"method": "r²SCAN+U", "program": "dft", "energy_above_hull_meV_per_atom": 0, "magnetic_order": "antiferromagnetic"}, "run_times": {"this_property": ["HSE06 single point (20 atoms, 25 k-points, spin-polarised): 1.9 min on 16 vCPUs (AMD EPYC).", "HSE06 DFPT permittivity and Born charges with their ground state (20 atoms, 25 k-points, spin-polarised): 16 min on 16 vCPUs (Intel Xeon).", "Together these used 4.7 vCPU-hours."]}}